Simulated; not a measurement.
{"formula": "Ta2AlB6", "space_group": "P6/mmm", "property": "electric field gradients and quadrupole couplings", "method": {"name": "r²SCAN", "program": "dft", "known_error": "In our tests on 74 crystals, 83 quadrupole couplings of various elements lay typically 10% from the measured ones, and within 25% four times in five, though small ones can be far off."}, "notes": ["The gradients are for atoms at rest. Vzz is the tensor's principal value of largest size. A coupling is the size of eQVzz/h, for the isotope's tabulated quadrupole moment Q (Stone, IAEA, INDC(NDS)-0833, 2021).", "Spin–orbit coupling is left out, which can move the gradients at and beside Ta. In our tests it moved some heavy elements' by next to nothing, and Bi's in Bi₂Se₃ by over half."], "caution": "Some of these results are doubtful; see the notes after them.", "values": {"sites": {"Ta": {"Vzz_1e21_V_per_m2": 7.15, "asymmetry": 0.0, "isotope": "181Ta", "quadrupole_coupling_size_MHz": 548, "highest_NQR_line_MHz": 118}, "Al": {"Vzz_1e21_V_per_m2": 0.79, "asymmetry": 0.0, "Vzz_axis": "along c", "isotope": "27Al", "quadrupole_coupling_size_MHz": 2.79, "highest_NQR_line_MHz": 0.838}, "B": {"Vzz_1e21_V_per_m2": 0.31, "asymmetry": 0.98, "isotope": "11B", "quadrupole_coupling_size_MHz": 0.3, "highest_NQR_line_MHz": 0.172}}}, "structure": {"cell": {"a": 5.273, "c": 3.316}, "sites": [["Ta", "2c", "1/3", "2/3", 0], ["Al", "1a", 0, 0, 0], ["B", "6k", 0.3297, 0, 0.5]], "relaxed_in": "r²SCAN", "starting_structure": "a calculated one from the Alexandria database"}, "ground_state": {"method": "r²SCAN", "program": "dft", "energy_above_hull_meV_per_atom": 110, "magnetic_order": "none"}, "notes_on_the_results": {"notes": ["By Löwdin's projections, Al's p orbital along the axis of Vzz holds 0.41 electrons, and the two across it 0.50 each on average. These counts move charge from anions to cations, so they compare only between sites with like neighbours, and to about 0.03 electron. In our tests an imbalance of under 0.2 electron followed the gradient poorly.", "At Ta and B, a coarser mesh of k-points may change the gradient by up to a quarter, or by 0.04 × 10²¹ V/m² where it is small.", "Where the asymmetry is near 1, Vzz's sign and axis say little."]}, "run_times": {"this_property": ["r²SCAN single point with electric field gradients (9 atoms, 6,400 k-points): 5 s on 16 vCPUs (AMD EPYC).", "r²SCAN single point with electric field gradients (9 atoms, 2,736 k-points): 11 s on 4 vCPUs (AMD EPYC).", "r²SCAN single point (9 atoms, 1,500 k-points): 11 s on 4 vCPUs (AMD EPYC).", "Together these used 2.8 vCPU-minutes."]}}